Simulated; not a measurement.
{"film": "amorphous In–Ga oxide (In:Ga = 1:1)", "defect": "an oxygen vacancy", "method": "Plane-wave PAW DFT in VASP 6.6.1, with the potentials In_d, Ga_d_GW, Zn, O and H, at 450 eV, in a periodic amorphous cell of about 72 metal atoms, made self-consistent at the one k-point (¼, ¼, ¼). Each run begins with a rough one in PBEsol, which in a charged cell gives a BRMIX warning, as it starts from neutral atoms. Every run is a single point at a structure that r²SCAN relaxed in our DFT code, in a cell that a learned potential had quenched. A defect's structure is a minimum from a search about one site. It needn't be the lowest there, nor its charge the stable one. The cell has one defect for about 100 O, and a uniform background cancels any charge. Its O are matched to the perfect film's by the least movement, which also names any vacant site, and a distance from the defect is from the nearest of that site and its H. The O K edge is the absorption of X-rays by one O's 1s electron, in the dipole approximation, as the mean of three polarisations. The cell is made self-consistent, without spin, with a whole 1s electron or half of one taken from that O and from the cell, in the meta-GGA r²SCAN or LAK. With that density held, the empty levels are found at four special k-points. A line's energy is its level, plus the cost in total energy of the whole hole in the same functional, plus one constant for each method, which puts crystalline ZnO's highest peak at 537.6 eV, the median of seven published spectra, which span 1.1 eV. Lines are Gaussians, 1 eV wide at half height, and there are no vibrations or excitations of a second electron. Everything is for 528 to 548 eV. The edge is where the cross-section first reaches 0.25 Mb, the mean energy is weighted by it, and a peak is a maximum that stands out by 3% of the highest. An initial-state shift is the depth of r²SCAN's 1s level with no hole, less the mean in the perfect cell. For that, the levels of the half of the atoms that lie furthest from the defect are aligned with the perfect cell's. The O is the hydroxyl's, or at a vacancy the one within 4 Å whose level the vacancy changes most, up or down. It's compared with the O at the same site of the perfect film. A film's spectrum would be the mean over all its O. In, Ga and Zn count as bonded to O within 2.65, 2.35 and 2.5 Å, and to H within 2.45, 2.2 and 2.25, and H to O within 1.3.", "film's_making": "The film is modelled by 8 cubic, periodic and stoichiometric cells of 180 atoms, with no surface and no hydrogen of their own. A learned potential cooled each from a melt, at 10 K/ps from 1,900 to 700 K, at no pressure. r²SCAN relaxed the cells to zero pressure, though a cube keeps a shear stress of about 1 GPa, and aged them: it put a vacancy (neutral, and +2) or a proton at each O, or a hydride beside each metal atom, relaxed, undid that and relaxed again, and kept any form that was over 0.04 eV lower with no O–O or metal–metal bond. A wider search can still find lower ones. A sputtered or ALD film isn't made so, and its structure may differ.", "known_errors": "At three sites in r²SCAN with a whole hole, a 3×3×3 mesh in place of the four k-points changed the cross-section by 1% on average, and moved the edge and peaks by at most 0.1 eV, though a faint peak can come or go. No larger cell was tried, and no second code has repeated a spectrum.", "lab_check": "Six measured peaks of crystalline β-Ga₂O₃, In₂O₃ and Mg(OH)₂ were compared with our nearest ones. On the scale that we had fixed beforehand, from the highest peaks of ZnO and MgO, r²SCAN's with a whole hole were 1.0 eV off on average, or 30% of the peaks' spacing, which misses our bar of 15%. That matched different peaks of MgO, so after seeing the spectra we set the scale here on ZnO alone. On it the miss is 0.5 eV (15%) with a whole hole in either functional, which is no fresh test. Half a hole does as well on the oxides, but gives no separate first peak in the hydroxide. The heights weren't checked, and we found no measured spectrum of a film like these or of a defect.", "series": "O K edges: oxygen vacancies in amorphous In–Ga oxide (In:Ga = 1:1)", "cell": {"name": "cell 1, site 124", "atoms_with_no_defect": "In36 Ga36 O108", "side_Å": 13.14, "film's_density_g/cm³": 6.02}, "charge": "0", "metals_about_the_vacant_site_in_the_perfect_film": "In2Ga", "atoms_within_4_Å_of_the_defect_or_described_below,_by_their_numbers_in_this_cell,_xyz_in_Å": "the vacant site: 0.00 0.00 0.00; In 29: 1.83 0.21 -0.12; In 17: 0.22 -0.22 2.28; O 127: -1.19 1.31 2.29; Ga 51: -2.04 -0.86 -2.08; O 97: 1.86 -1.48 1.94; Ga 48: -1.36 -2.74 0.54; O 153: -2.15 0.97 -2.06; O 165: -1.19 -1.91 2.21; O 131: -2.54 -1.89 -0.59; O 94: 0.26 -3.22 -0.10; Ga 36: -0.93 2.44 -1.95; O 146: -0.45 -1.39 -2.94; O 108: 2.79 -1.66 -0.59; O 81: 0.35 1.56 -3.03; Ga 70: -1.15 2.99 1.50; Ga 59: 1.91 -2.90 0.66; O 147: -1.53 3.18 -0.28; O 145: 2.91 1.39 -1.60; O 164: -3.54 0.12 0.89; O 174: 2.40 1.83 2.48", "about_this_form": ["The perfect film here is a lower form of the cell, to which the search for this defect led."], "O": "atom 97", "is": "the most changed O within 4 Å", "neighbours_(and_how_many_O_each_metal_has)": "Ga at 1.91 Å (5 O), In at 2.09 Å (4 O), In at 2.13 Å (5 O)", "from_the_defect_Å": 3.06, "in_the_perfect_film": "Ga at 1.97 Å (5 O), In at 2.10 Å (5 O), In at 2.29 Å (5 O), In at 2.33 Å (5 O)", "moved_from_there_Å": 0.23, "initial-state_shift_in_r²SCAN_eV": -0.3, "of_which_the_change_from_the_perfect_film_eV": -0.33, "absorption_in_the_perfect_film": {"cross-section_in_Mb_at_every_0.5_eV_from_528_eV": {"r²SCAN, whole hole": "0.00 0.00 0.00 0.00 0.00 0.02 0.07 0.17 0.37 0.69 0.86 0.76 0.70 0.80 0.91 0.80 0.65 0.66 0.74 0.72 0.71 0.73 0.72 0.76 0.71 0.60 0.55 0.55 0.49 0.38 0.35 0.34 0.32 0.32 0.30 0.27 0.26 0.27 0.30 0.30 0.32", "r²SCAN, half a hole": "0.00 0.00 0.00 0.00 0.01 0.05 0.11 0.22 0.42 0.70 0.85 0.77 0.65 0.76 1.00 0.90 0.74 0.78 0.83 0.84 0.88 0.87 0.92 0.96 0.89 0.78 0.72 0.72 0.60 0.50 0.46 0.43 0.43 0.40 0.35 0.32 0.32 0.34 0.33 0.34 0.36", "LAK, whole hole": "0.00 0.00 0.00 0.00 0.00 0.03 0.08 0.18 0.40 0.70 0.81 0.72 0.69 0.80 0.88 0.75 0.63 0.66 0.71 0.68 0.68 0.70 0.69 0.73 0.68 0.58 0.53 0.52 0.48 0.39 0.35 0.33 0.31 0.32 0.30 0.27 0.26 0.27 0.29 0.30 0.32"}, "peaks_in_eV_(and_Mb)": {"r²SCAN, whole hole": "533.0 (0.86), 535.0 (0.91), 537.1 (0.74), 539.5 (0.76)", "r²SCAN, half a hole": "533.0 (0.85), 535.1 (1.01), 539.4 (0.96)", "LAK, whole hole": "532.9 (0.82), 534.9 (0.88), 537.0 (0.71), 539.5 (0.73)"}, "edge_eV": {"r²SCAN, whole hole": 531.74, "r²SCAN, half a hole": 531.61, "LAK, whole hole": 531.7}, "mean_energy_eV": {"r²SCAN, whole hole": 538.35, "r²SCAN, half a hole": 538.61, "LAK, whole hole": 538.35}}, "absorption_with_the_defect": {"cross-section_in_Mb_at_every_0.5_eV_from_528_eV": {"r²SCAN, whole hole": "0.00 0.00 0.00 0.00 0.01 0.07 0.20 0.39 0.53 0.52 0.53 0.58 0.70 0.90 0.92 0.73 0.64 0.67 0.71 0.68 0.62 0.55 0.56 0.61 0.65 0.63 0.54 0.49 0.48 0.49 0.47 0.40 0.37 0.36 0.34 0.33 0.32 0.33 0.35 0.38 0.40", "r²SCAN, half a hole": "0.00 0.00 0.00 0.02 0.06 0.14 0.28 0.48 0.55 0.54 0.56 0.58 0.68 0.87 0.93 0.85 0.78 0.78 0.83 0.85 0.75 0.68 0.68 0.75 0.80 0.73 0.65 0.60 0.61 0.61 0.54 0.50 0.47 0.44 0.42 0.39 0.38 0.38 0.41 0.44 0.43", "LAK, whole hole": "0.00 0.00 0.00 0.00 0.02 0.09 0.22 0.40 0.51 0.48 0.50 0.57 0.71 0.91 0.87 0.68 0.62 0.65 0.68 0.66 0.59 0.52 0.53 0.58 0.62 0.60 0.52 0.48 0.47 0.48 0.46 0.40 0.37 0.36 0.33 0.32 0.31 0.33 0.35 0.38 0.39"}, "peaks_in_eV_(and_Mb)": {"r²SCAN, whole hole": "534.8 (0.95), 537.0 (0.71), 540.1 (0.66)", "r²SCAN, half a hole": "534.9 (0.94), 537.3 (0.86), 539.9 (0.80)", "LAK, whole hole": "532.0 (0.51), 534.7 (0.93), 537.0 (0.68), 540.1 (0.63)"}, "edge_eV": {"r²SCAN, whole hole": 531.14, "r²SCAN, half a hole": 530.91, "LAK, whole hole": 531.08}, "mean_energy_eV": {"r²SCAN, whole hole": 538.58, "r²SCAN, half a hole": 538.71, "LAK, whole hole": 538.58}}, "change_from_the_perfect_film_eV": {"edge": {"r²SCAN, whole hole": -0.6, "r²SCAN, half a hole": -0.7, "LAK, whole hole": -0.62}, "mean energy": {"r²SCAN, whole hole": 0.23, "r²SCAN, half a hole": 0.1, "LAK, whole hole": 0.23}}, "run_times": ["r²SCAN ground state, with core levels and field gradients, in VASP, 2 runs (179 to 180 atoms): 683 to 774 s each on 16 vCPUs (AMD EPYC).", "r²SCAN single point with a core hole, and its absorption at that density, in VASP, 2 runs (179 to 180 atoms): 2,409 to 2,625 s each on 16 vCPUs (AMD EPYC, Intel Xeon).", "r²SCAN single point with half a core hole, and its absorption at that density, in VASP, 2 runs (179 to 180 atoms): 1,660 to 2,356 s each on 16 vCPUs (AMD EPYC, Intel Xeon).", "LAK single point with a core hole, and its absorption at that density, in VASP, 2 runs (179 to 180 atoms): 1,894 to 2,883 s each on 16 vCPUs (Intel Xeon).", "LAK ground state, with core levels and field gradients, in VASP, 2 runs (179 to 180 atoms): 882 to 1,112 s each on 16 vCPUs (AMD EPYC, Intel Xeon)."]}